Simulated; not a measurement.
{"formula": "Ba2InGaO5", "space_group": "Imma", "property": "point defect", "of": {"defect": "Ba vacancy"}, "method": {"name": "HSE06 supercell at one k-point, with the atoms held where r²SCAN left them after a search in PBEsol, and corrected for its size", "program": "VASP 6.6.1, with our DFT code for the band gap and the permittivities, and pydefect 0.10.1 for the correction", "known_error": "This sort of defect wasn't checked systematically, but donors' levels deeper than 0.1 eV were 0.3 eV from measured ones on average, and anion vacancies' 0.5 eV; it binds localised holes less deeply than our study in r²SCAN, by up to 2 eV in the widest gaps."}, "notes": ["Charges from +2 to −2 were calculated, in a supercell of 90 atoms whose images lie 12.2 Å apart. There, at one mean-value k-point, away from Γ, VASP relaxed 59 defect structures with PBEsol, and then, with r²SCAN, the best at each charge that the defect held. A relaxation stops, often at its first step in the second functional, once it is predicted to gain under 4 meV more in the first or 8 meV in the second, and that gain is counted. One that runs out of steps may have up to 50 meV left. The size correction (after Kumagai and Oba) uses a static permittivity of 14.2 to 20.0 by axis.", "Only the nearest neighbours are listed, so longer bonds may be left out.", "The remaining notes are on the crystal's structure and ground state.", "The gap of an oxide of Zn, Cd, In or tetravalent Sn in r²SCAN is often half the real one."], "caution": "Some of these results are doubtful; see the notes after them.", "values": {"host_band_gap_eV": 2.91, "stable_charges": null, "transition_levels": [{"charges": "+2/0", "above_valence_band_eV": null, "below_conduction_band_eV": null}, {"charges": "0/-2", "above_valence_band_eV": null, "below_conduction_band_eV": null}]}, "structure": {"cell": {"a": 5.939, "b": 15.535, "c": 6.136}, "sites": [["Ba", "8h", 0, 0.1191, 0.5057], ["In", "4a", 0, 0, 0], ["Ga", "4e", 0, 0.25, 0.0651], ["O", "4c", 0.25, 0.25, 0.25], ["O", "8g", 0.25, 0.0113, 0.25], ["O", "8h", 0, 0.1459, 0.9296]], "relaxed_in": "r²SCAN", "starting_structure": "a calculated one from the Materials Project"}, "ground_state": {"method": "r²SCAN", "program": "our DFT code", "energy_above_hull_meV_per_atom": 0, "magnetic_order": "none"}, "notes_on_the_results": {"notes": ["VASP then ran HSE06 on five of the defect's structures and on the perfect cell, with the atoms held. Those are the states that were stable in r²SCAN or might become so, and the hybrid hasn't tested any other charge. The valence-band top is the perfect cell's highest level, moved by r²SCAN's step from its k-point to the true top, and the gap of 2.9 eV is HSE06's by our DFT code.", "As the Fermi level rises through the gap, the defect's charge seems to go from +2 to 0, then −2. (+2/0) isn't settled, and came out 0.01 eV above the valence-band top and 2.90 eV below the conduction-band bottom. It takes more than one electron at once, but there the charge +1 lies 0.08 eV higher, so near that a negative U isn't shown. (0/−2) isn't settled: at a charge of −1, the study in r²SCAN, with self-interaction taken out, traps its hole, and the hybrid binds it less than that study does, and by under 0.6 eV if at all, on a structure from that study. Whatever that state's energy, the charges 0 and −2 cross 0.25 eV above the valence-band top and 2.66 eV below the conduction-band bottom. The charge of 0 may not be stable at all, since the state at a charge of −1 may lie lower.", "Counting from the valence-band top, the study from r²SCAN's energies, in the same gap, has (0/−1) not settled; (−1/−2) at 0.61 eV. That study's energy at a charge of −1 isn't plain r²SCAN's, whose self-interaction tends to spread a carrier. The trapped hole's energy is taken from its orbital, as calculated in the same structure without that carrier.", "At a charge of −2, its 9 nearest O (at first 2.63 to 3.02 Å away) move about 0.15 Å outwards. At a charge of 0, one O atom nearby moves 1.5 Å towards the site, and then has 1 O at 1.54 Å. At a charge of +2, one O atom nearby moves 2.0 Å towards the site, and then has 2 O at 1.45 to 1.48 Å, while one other O atom moves 1.2 Å towards the site.", "At a charge of +1, HSE06 leaves a force of 1.5 eV/Å, net of any in the perfect cell, on an atom of a localised state that misses being stable by 0.08 eV, so that state might gain up to some tenths of an eV by relaxing. With self-interaction taken out, the study in r²SCAN traps a hole 0.61 eV from the valence-band top, at a charge of −1. Methods can differ by half an eV or more on such a carrier, even on one structure.", "At a charge of 0 or above, the vacancy's holes can bond the anions around it in many ways. So further starting structures brought those anions together, or moved one towards the empty site. The most promising new structures, if any, were also relaxed in r²SCAN, and count where it finds them clearly lower. A still lower one isn't ruled out. That near the valence-band top, and at so high a charge, (+2/0) may not lie in the gap at all, given the error of the correction for the cell's size.", "These further numbers aren't settled. A state at a charge of −1 isn't counted, since a carrier is bound less than in r²SCAN with its self-interaction taken out. If it is counted, then by HSE06's own states, at +2, +1, 0, −1 and −2, the metastable (−1/−2) lies 0.19 eV above the valence-band top.", "HSE06 often makes so wide a gap too narrow, by a few tenths of an eV or, in the widest, by over 2 eV, so levels may lie further from one edge or both than is given, and one just inside the true gap may be missed.", "The remaining notes are on the crystal's structure and ground state.", "The crystal's relaxation began in space group Ima2 with 18 atoms in the primitive cell, and ended within 0.03 Å of the higher symmetry of space group Imma."]}, "run_times": {"this_property": ["Our DFT code, r²SCAN single point, 2 runs (18 atoms): 20 s (32 k-points) and 43 s (144 k-points) on 4 vCPUs (AMD EPYC).", "Our DFT code, HSE06 single point (18 atoms, 32 k-points): 62 s on 16 vCPUs (AMD EPYC).", "Our DFT code, r²SCAN single point with band energies (18 atoms, 64 k-points, bands at 4 k-points): 27 s on 4 vCPUs (AMD EPYC).", "Our DFT code, r²SCAN DFPT Γ-point phonons, permittivity and Born charges with their ground state (18 atoms, 64 k-points, further k-points of its own for the field's response): 2.1 min on 16 vCPUs (Intel Xeon).", "pydefect, finite-size charge corrections, 55 runs: 2 to 5 s each on 4 vCPUs, summing to 2.5 min.", "Its runs, timed or not, include those on the perfect crystal, and the semilocal search for the defect's structures."]}}